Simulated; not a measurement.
{"step": "CH3I* → CH3* + I*", "face": "β-Mo₂N(001)", "about": "Part of a network of reactions for the thermal atomic layer deposition of Mo2N on itself. The slab was cut from the crystal at rev-vdW-DF2's lattice (a = 4.244, c = 7.987 Å), and is 10.3 Å thick, with its lowest 67% of atoms held and Mo and N outermost. In rev-vdW-DF2 it had the lowest surface energy of 12 endings with the film's own formula, of 8 low-index faces that aren't polar, each in its smallest cell. In rev-vdW-DF2's tests of this slab with Cl, CO and an adatom, a finer k-mesh than the energies' moved an energy of adsorption by up to 0.03 eV (1.3%), a wider cell (where the site was the same) by 0.01 eV (0.4%), and more held layers by 0.01 eV (0.6%), where the percentages are of those energies' mean size. In rev-vdW-DF2 3.5% of the bulk crystal's phonon modes are imaginary, down to 125i cm⁻¹, so it may distort, though this slab didn't. By that functional's static energies this ending would take up more N wherever the film is stable, so a lone fragment here binds to a face that would probably be partly covered. Vibrations are taken on a rigid slab, so by the reduced mass the stretch of a bond to one of its N, other than H's, can be a quarter or more too low. The film is taken to be this form of the crystal, though it may grow in another, or be amorphous.", "method": "Plane-wave PAW DFT in our DFT code. rev-vdW-DF2 made the structures and vibrations, from starts that learned potentials proposed, and r²SCAN+rVV10, optB88-vdW and RPBE are single points on those structures. optB88-vdW is close kin to rev-vdW-DF2, so their agreement shows little, and RPBE has no dispersion, so it binds large fragments too weakly. A star marks what is adsorbed. Each fragment is alone in its cell on a clean face, where a film that grows is crowded and rough. Energies are electronic, with no zero-point energy unless they say so. The slab is Mo72N36, with its lowest 72 atoms held, in a cell of 1.08 nm² by 27.5 Å, with a dipole correction. Its k-mesh is 2×2 shifted for structures and 3×3 shifted for energies, which are extrapolated from a Gaussian smearing of 0.2 eV. Each energy had a search for lower electronic states. rev-vdW-DF2's also tested for a magnet, and the other methods have spin only where it found one. Wavenumbers are with the slab held still, so by the reduced mass the stretch of a bond to one of its atoms is too low, by up to about half where that atom is much the lighter. Reactants and products are each at their lowest found, and apart, from runs that aren't among those timed here. Free molecules and solids were relaxed in rev-vdW-DF2 too, in cells and meshes of their own, and each method has one cutoff for them and the slab. Atoms count as bonded within 1.22 times the sum of their covalent radii plus 0.1 Å, and hollows of different stacking aren't told apart.", "search": "The learned potential PET-MAD began 18 scans and 40 guesses with the bonds half made, and refined the lowest, which it also tried at 24 other places. Another learned potential climbed from 32 copies of the lowest tops. DFT tried 2 of the lowest paths, and a lower one may exist. Moves between sites and conformers are taken to be faster than the step. One calculator jumped between all these structures, which is the likely cause of any warning on its trajectory's energy.", "known_errors": ["Against 15 barriers of small molecules on Ru, Rh, Ir and NiAl, derived from measurements (three are those of functionals that match molecular beams, one of them RPBE), the mean absolute error was 0.41 eV (46% of the mean size) in rev-vdW-DF2, 0.50 (55%) in r²SCAN+rVV10, 0.35 (39%) in optB88-vdW and 0.16 (18%) in RPBE. On average rev-vdW-DF2 put the 7 from the gas 0.56 eV (77%) too low, the 5 splittings on the surface 0.29 eV (31%) too low and the 3 recombinations 0.28 eV (22%) too high. In rev-vdW-DF2, 29 differences between them of over 0.2 eV (0.87 on average) were 58% off, and 86% had the right sign. So rev-vdW-DF2 missed our pass mark (0.2 eV and 25%, with differences under 50% off and 85% right in sign). RPBE met it. Trends between faces are barely tested. No measured case had a halogen, a precursor or a large ligand, or was on Mo or a silicide.", "A random 162 steps were searched again on PET-MAD alone, about three times as hard and from another seed. In rev-vdW-DF2 its top was over 0.1 eV lower (about 14% of a typical barrier) in 24, and that much higher in 11. Only 10 of the lower ones were converged saddles that lead to the products, and those were at most 0.5 eV lower.", "As a test of the program alone, VASP made r²SCAN+rVV10 single points on the same structures for 1099 steps of smaller fragments without spin. Its barriers differed from our DFT code's by a mean 0.004 eV (0.6% of their mean size), and by at most 0.03."], "outcome": "The top is a saddle that was converged on DFT's forces, with a negative curvature along its mode. DFT relaxations from its two sides gave the structures before and after it. Those could stop at 0.05 eV/Å, so either may be a shelf and no true minimum.", "top_above_the_reactants_eV": {"r²SCAN+rVV10": 0.07, "RPBE": 0.34}, "top_above_the_free_molecule_eV": {"r²SCAN+rVV10": -1.15, "optB88-vdW": -0.92, "RPBE": -0.03, "signs": "too near zero to tell"}, "reaction_energy_eV": {"rev-vdW-DF2": -2.02, "r²SCAN+rVV10": -2.25, "optB88-vdW": -2.0, "RPBE": -1.66, "range": "0.59 eV, 30% of their mean size (0.25 eV without RPBE)", "signs": "agree"}, "rates": {"about": "By transition-state theory, at kT/h over the highest in free energy of the top and the two sides, with no tunnelling, diffusion or count of equivalent paths. Where two fragments meet, a constant is per site, and is to be multiplied by both coverages. The adsorbate's atoms vibrate harmonically on a rigid slab, with imaginary modes and those under 50 cm⁻¹ raised to that, which understates the entropy of what is loosely bound.", "°C": [200, 300, 400], "forward": {"rev-vdW-DF2_zero_point_change_to_the_top_eV": -0.06, "rev-vdW-DF2_prefactor_over_the_top_at_300_°C_per_s": "6.5e+12", "log10_rate_constant_per_s": {"rev-vdW-DF2": [10.8, 11.2, 11.5], "r²SCAN+rVV10": [12.7, 12.8, 12.8], "optB88-vdW": [10.9, 11.3, 11.6], "RPBE": [9.8, 10.4, 10.8], "range": [2.9, 2.4, 2.0], "range_without_RPBE": [1.9, 1.6, 1.3]}}, "backward": {"rev-vdW-DF2_zero_point_change_to_the_top_eV": -0.02, "rev-vdW-DF2_prefactor_over_the_top_at_300_°C_per_s": "5.6e+13", "log10_rate_constant_per_s": {"rev-vdW-DF2": [-10.1, -5.9, -2.9], "r²SCAN+rVV10": [-10.7, -6.4, -3.3], "optB88-vdW": [-9.8, -5.7, -2.7], "RPBE": [-7.4, -3.6, -1.0], "range": [3.3, 2.8, 2.3], "range_without_RPBE": [0.9, 0.7, 0.6]}}, "from_the_gas": {"about": "Of an ideal gas that is trapped at every collision, and then either leaves or takes this step, on 15 sites a nm².", "collisions_per_site_and_s_at_10_Pa": [6800.0, 6200.0, 5700.0], "log10_chance_per_collision": {"rev-vdW-DF2": [0.0, 0.0, 0.0], "r²SCAN+rVV10": [0.0, 0.0, 0.0], "optB88-vdW": [0.0, 0.0, 0.0], "RPBE": [-1.7, -1.6, -1.6], "range": [1.7, 1.6, 1.6], "range_without_RPBE": [0.0, 0.0, 0.0]}}}, "in_rev-vdW-DF2": {"apart": {"CH3I*": "I to 2 Mo", "CH3*": "C to 2 Mo; H to 1 Mo", "I*": "I to 4 Mo"}, "along_the_path": {"before": {"parting_C1–I5_Å": 2.3, "bonded": "I to 2 Mo"}, "top": {"eV_against_the_top_on_the_structures_mesh": 0.0, "parting_C1–I5_Å": 2.62, "bonded": "I to 4 Mo"}, "after": {"eV_against_the_top_on_the_structures_mesh": -2.16, "parting_C1–I5_Å": 3.78, "bonded": "C to 2 Mo; H to 1 Mo; I to 4 Mo"}}, "at_the_top": {"bonds_to_the_slab_Å": {"I5–Mo(s)": [2.9, 3.0, 3.02, 3.06]}, "own_bonds_Å": {"C1–H2": 1.09, "C1–H3": 1.09, "C1–H4": 1.09, "C1–I5": 2.62}, "bader_charge_e": -0.37, "bader_charges_e": {"C1": -0.2, "H2": 0.02, "H3": 0.02, "H4": 0.02, "I5": -0.23}, "work_function_eV": {"clean": 4.15, "with_it": 4.06}, "d_band_centre_of_the_bonded_atoms_when_clean_eV": -0.3, "moment_of_the_cell_μB": 0.3, "largest_move_of_a_slab_atom_Å": 0.07, "wavenumbers_cm-1": "156i 30 60 65 78 108 164 412 524 886 1362 1369 2977 3126 3128", "structure_Å": "C1 0.00 0.00 3.11; H2 -0.24 -1.02 2.79; H3 0.99 0.35 2.82; H4 -0.31 0.25 4.13; I5 -1.67 1.59 1.87; Mo(s) -0.29 3.11 -0.32; Mo(s) -3.22 0.20 -0.32; Mo(s) -0.28 0.18 -0.25; Mo(s) -3.23 3.14 -0.26"}}, "notes": ["No barrier was sought between the gas and its adsorbed state."], "doubts": ["Some of these results are doubtful; see the notes after them."], "notes_on_the_results": {"doubts": ["The top has a moment in r²SCAN+rVV10 that differs from rev-vdW-DF2's by over 2 μB, so that energy may include the slab's own magnetism."]}, "run_times": ["a search for a fragment's poses with the learned potential PET-MAD (113 atoms): 150 s on 16 vCPUs (AMD EPYC).", "a search for a step's saddles with the learned potential PET-MAD (113 atoms): 1,226 s on 16 vCPUs (AMD EPYC).", "rev-vdW-DF2 search for a saddle and its ends in our DFT code, with the learned potential PET-MAD choosing the steps, 2 runs (113 atoms): 217 to 1,880 s each on 16 vCPUs (Intel Xeon).", "rev-vdW-DF2 relaxation of a slab in our DFT code (108 atoms): 56 s on 16 vCPUs (AMD EPYC).", "rev-vdW-DF2 single point on a slab in our DFT code, with a search for lower electronic states, 3 runs (108 to 113 atoms): 31 to 3,072 s each on 16 vCPUs (AMD EPYC, Intel Xeon).", "r²SCAN+rVV10 single point on a slab in our DFT code, with a search for lower electronic states (108 atoms): 227 s on 16 vCPUs (AMD EPYC).", "optB88-vdW single point on a slab in our DFT code, with a search for lower electronic states (108 atoms): 95 s on 16 vCPUs (Intel Xeon).", "RPBE single point on a slab in our DFT code, with a search for lower electronic states (108 atoms): 122 s on 16 vCPUs (Intel Xeon).", "searches for saddles and their ends with a learned potential, and not DFT (113 atoms): 23 s on one shared H100.", "r²SCAN+rVV10 single point on a slab in our DFT code, with a search for lower electronic states (113 atoms): 1,656 s on 32 vCPUs (AMD EPYC).", "optB88-vdW single point on a slab in our DFT code, with a search for lower electronic states (113 atoms): 548 s on 32 vCPUs (AMD EPYC).", "RPBE single point on a slab in our DFT code, with a search for lower electronic states (113 atoms): 475 s on 32 vCPUs (Intel Xeon).", "rev-vdW-DF2 force constants of an adsorbate by finite differences in our DFT code (113 atoms): 771 s on 16 vCPUs (AMD EPYC)."]}